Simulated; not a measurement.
{"formula": "Zr2NiPdCu2Al2", "space_group": "P-4m2", "property": "orbital make-up of the electronic states", "method": {"name": "r²SCAN, with Löwdin's projections of the states", "program": "our DFT code", "known_error": "In our tests on 61 crystals, our DFT code and VASP agreed within 0.05 eV on a centre and 1 point on a share nine times in ten, but another choice of orbitals often changes a share by 10 to 60% of itself, and typically moves a centre by 0.1 eV, or by 0.3 for an early metal's d and 0.7 for a metal's p."}, "notes": ["Our DFT code projects the states on free atoms' orbitals, made orthogonal by Löwdin's method, and our own script averages over energy, so counts and shares are approximate.", "A shell's centre is the mean energy of the middle 80% of its filled states, over all its element's atoms, and its marks are the means around their 10% and 90% points. Its count includes its share of the bonds, so a formally empty shell has one too.", "Energies are from the Fermi level, and states are counted down to −12 eV, or −17 for Zr 4d and Al 3p. A shell may have gaps between its marks, so its centre is a mean and needn't be a level. Weight in a distant band can pull a mark far out, and the centre too.", "Densities of states are of both spins, and are converged to about 5%, except beside narrow peaks and in dips. Those at the Fermi level are averaged over about 0.1 eV, so beside a steep edge they take in its tail.", "The rest of the states lies in shells that aren't named, such as most elements' outer s, or in no orbital, as between the atoms. Most metals' empty p shells aren't projected on, so their neighbours' counts and shares take in part of that weight."], "values": {"filled_shells": {"Zr 4d": {"electrons_per_atom": 3.3, "centre_eV": -2.57, "lower_mark_eV": -5.4, "upper_mark_eV": -0.3}, "Ni 3d": {"electrons_per_atom": 8.8, "centre_eV": -1.96, "lower_mark_eV": -3.0, "upper_mark_eV": -0.8}, "Pd 4d": {"electrons_per_atom": 9.2, "centre_eV": -3.84, "lower_mark_eV": -5.2, "upper_mark_eV": -2.2}, "Cu 3d": {"electrons_per_atom": 9.7, "centre_eV": -3.41, "lower_mark_eV": -4.3, "upper_mark_eV": -2.2}, "Al 3p": {"electrons_per_atom": 2.6, "centre_eV": -3.02, "lower_mark_eV": -5.6, "upper_mark_eV": -0.5}}, "states_at_the_fermi_level_per_eV_per_atom": 0.37, "mean_states_per_eV_per_atom_in_ranges_from_the_fermi_level": {"−1.5 to 0 eV": 0.66, "−0.3 to 0 eV": 0.59, "0 to 0.3 eV": 0.26, "0 to 1.5 eV": 0.3}, "shares_at_the_fermi_level_percent": {"Zr 4d": 43, "Al 3p": 18, "Ni 3d": 15, "Cu 3d": 9, "Pd 4d": 5, "the rest": 9}, "states_at_the_fermi_level_per_eV_per_atom_of_its_element": {"Zr 4d": 0.65, "Ni 3d": 0.44, "Pd 4d": 0.16, "Cu 3d": 0.14, "Al 3p": 0.27}}, "structure": {"cell": {"a": 4.39, "c": 6.283}, "sites": [["Zr", "2g", 0, 0.5, 0.237], ["Ni", "1a", 0, 0, 0], ["Pd", "1c", 0.5, 0.5, 0.5], ["Cu", "1b", 0.5, 0.5, 0], ["Cu", "1d", 0, 0, 0.5], ["Al", "2g", 0, 0.5, 0.754]], "relaxed_in": "r²SCAN", "starting_structure": "a calculated one from the Open Quantum Materials Database"}, "ground_state": {"method": "r²SCAN", "program": "our DFT code", "energy_above_hull_meV_per_atom": 20, "magnetic_order": "none"}, "repeats": [{"of": "the analysis of the shells", "report": ["Our own script projected VASP's r²SCAN states of our DFT code's structure on free atoms' orbitals, made orthogonal by Löwdin's method, so counts and shares are approximate.", "Filled states per atom, of the shells that this analysis covers, with their centre, and in brackets their mean energies around the 10% and the 90% mark: Zr 4d, 3.3 electrons at −2.58 eV (−5.46 to −0.34); Ni 3d, 8.8 electrons at −1.95 eV (−3.04 to −0.82); Pd 4d, 9.2 electrons at −3.83 eV (−5.16 to −2.15); Cu 3d, 9.7 electrons at −3.41 eV (−4.28 to −2.26); Al 3p, 2.6 electrons at −3.03 eV (−5.65 to −0.55).", "Energies are from the Fermi level, and states are counted down to −12 eV, or −17 for Zr 4d and Al 3p. A shell may have gaps between its marks, and a little weight in a distant band can pull either one far out."]}, {"of": "the analysis of the Fermi level", "report": ["Our own script projected VASP's r²SCAN states of our DFT code's structure on free atoms' orbitals, made orthogonal by Löwdin's method, so counts and shares are approximate.", "States at the Fermi level, per eV and per atom of each element: Zr 4d 0.644, Ni 3d 0.446, Pd 4d 0.161, Cu 3d 0.139 and Al 3p 0.262. So the states there are 43% Zr 4d, 15% Ni 3d, 5% Pd 4d, 9% Cu 3d, 18% Al 3p and 9% in other orbitals.", "All the states, of both spins, per eV and atom: 0.370 at the Fermi level. Below it they average 0.595 over 0.3 eV and 0.665 over 1.5 eV, and above it 0.253 and 0.295.", "Within 1.5 eV of the Fermi level, and averaged over about 0.1 eV, that density is highest (0.76) at −1.15 eV. It is lowest (0.18) at +0.35 eV."]}], "notes_on_the_results": {"notes": ["Within 1.5 eV of the Fermi level the density of states, per eV and atom and averaged over about 0.1 eV, is highest (0.76) at −1.15 eV. Within 1.5 eV of the Fermi level it is lowest (0.18) at +0.35 eV."]}, "run_times": {"this_property": ["Our DFT code, r²SCAN single point with density of states (8 atoms, 384 k-points, 2,475-point k-mesh for the density of states): 23 s on 16 vCPUs (AMD EPYC)."]}}